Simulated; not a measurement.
{"property": "how strain changes a hop's barrier", "host": "anatase TiO2", "formula": "TiO2", "defect": "an interstitial N", "symbol": "N_i", "method": "Plane-wave PAW DFT, in a supercell of 162 sites with one k-point away from Γ, Gaussian smearing of 0.01 eV and no symmetry, at 0 K and without vibrations, dispersion or spin–orbit coupling. The starts are the lowest form and the highest saddle of the lowest path for long-range travel that a search with elastic bands had found in r²SCAN, without strain and with an older build. r²SCAN relaxed the atoms to 0.005 eV/Å without strain, and to 0.01 at each strain of the series. The saddle, to twice those forces, came from a minimum-mode search that tested its curvature and order once but not its ends, and was mostly followed by relaxations across that mode and our own Newton steps along it. HSE06 and PBEsol each moved the atoms again, without strain. Each method has its own lattice and elastic constants, and its cutoff's middle is 570 eV in r²SCAN, 510 eV in HSE06 and 510 eV in PBEsol. Each relaxed cell was searched for lower electronic states. A strained one starts from the unstrained structure and magnetic order, so another form may come lower under strain. Dipoles come from the stress less the perfect supercell's, averaged over the defect's own symmetry. Charged formation energies have Kumagai and Oba's correction, with r²SCAN's static permittivity and its slope in the strain. Their dipoles take the band edge's own slope, in place of the program's estimated offset. A barrier is a plain difference of energies.", "known_error": "This kind missed its check against measurements. The main methods missed five measured migration volumes, all small, by 93% of their mean size on average. Only one was in a host with a gap, germanium, where r²SCAN has the right sign but over twice the size. No saddle's anisotropy was checked. A migration volume can depend on the supercell's size, mostly in oxides and Ge. In r²SCAN a larger supercell changed 13 of 77 migration volumes by over 10% and 0.5 Å³, with a median of 19% among those. Ten of them were among the 32 in oxides, and two among the five in Ge.", "definitions": "Strain and stress are positive in tension. The conventional cell's a lies along x and its b in the plane of x and y, and tensors are listed as xx, yy, zz, yz, xz and xy. The elastic dipole is minus the formation energy's slope in the strain, with the atoms' chemical potentials fixed. The relaxation volume is that energy's slope in the pressure, where 1 Å³ is 6.24 meV/GPa. It's the crystal's change of volume at a fixed number of sites. An atom's listed neighbours are only its nearest, and may leave out bonds that are over about a tenth longer. A charged defect's values depend on where its electrons go, and have the Fermi level tied to the valence band's top unless they name the conduction band. Where a strain splits either edge, dipoles and slopes take its mean. The barrier is the saddle's energy over the lowest form's, which needn't lie beside it, and leaves out the defect's formation. The migration dipole is the saddle's less the mean over the lowest form's orientations, and a positive migration volume means that pressure raises the barrier. Under biaxial strain the crystal is a film on the named plane with a free face, and under uniaxial stress a bar along the named direction with free sides, both by linear elasticity. Slopes are for the printed orientation under each equivalent plane or direction. The series takes at each sign the one that lowers the energy most, as if the defect could turn, and does so for the form and the saddle separately, so it gives the easiest copy of this hop, which needn't be enough for long-range travel. The barrier's slopes hold only while a strain splits the lowest form's orientations by less than kT.", "notes": ["This host's static permittivity grows quickly under tension, and its inverse is extrapolated linearly, so charged states' values there are less sure.", "This charge needn't be the stable one at a given Fermi level."], "host_crystal": {"space_group": "I4_1/amd", "a_b_c_Å": {"r²SCAN": [3.777, 3.777, 9.581], "HSE06": [3.759, 3.759, 9.586], "PBEsol": [3.77, 3.77, 9.553]}, "volume_per_atom_Å3": {"r²SCAN": 11.39, "HSE06": 11.29, "PBEsol": 11.31}, "bulk_modulus_GPa": {"r²SCAN": 189, "HSE06": 201, "PBEsol": 181}, "elastic_constants_in_r²SCAN_GPa": {"C11": 363, "C12": 159, "C13": 152, "C33": 209, "C44": 51, "C66": 65}, "band_gap_eV": {"r²SCAN": 2.52, "HSE06": 3.71, "PBEsol": 2.1}, "gap_under_pressure_meV_per_GPa": {"r²SCAN": -3.4, "HSE06": -1.3, "PBEsol": -7.5}}, "lowest_form": {"charge": 3, "net_spin_μB": 0, "structure_in_r²SCAN": {"point_group_within_0.1_Å": "2", "in_words": "One N lies between the sites, with 2 O at 1.26 Å. One O has 1 N at 1.26 Å, and lies 0.54 Å from a site of O, which in the perfect crystal has 3 neighbours at a mean 1.95 Å. The host's other largest moves are O by 0.53 Å and Ti by 0.39 Å.", "nearest_atoms_Å": ["O 0.62 -0.12 0.01", "N -0.62 0.12 -0.01", "O -0.85 1.36 0.00", "Ti 1.23 1.98 0.02"]}, "Bader_charges_and_volumes_in_r²SCAN": "N +0.58 e and 7.7 Å³; O -0.70 e and 10.8 Å³; the perfect host's O -1.19 e and 13.6 Å³; the perfect host's Ti +2.37 e and 6.9 Å³", "elastic_dipole_eV": {"r²SCAN": [18.3, 18.3, 15.5, -0.6, 0.6, 1.6], "HSE06": [19.4, 19.4, 16.5, -0.8, 0.8, 1.7], "PBEsol": [17.5, 17.5, 14.9, -0.6, 0.6, 1.4]}, "relaxation_volume_Å3": {"r²SCAN": 13.9, "HSE06": 14.1, "PBEsol": 13.9}, "relaxation_volume_with_the_Fermi_level_at_the_conduction_band_Å3": {"r²SCAN": 12.3, "HSE06": 13.4, "PBEsol": 10.3}}, "saddle": {"charge": 3, "net_spin_μB": 0, "structure_in_r²SCAN": {"point_group_within_0.1_Å": "1", "in_words": "One N lies between the sites, with 1 O at 1.19 Å. One O has 1 N at 1.19 Å, and lies 0.49 Å from a site of O, which in the perfect crystal has 3 neighbours at a mean 1.95 Å. The host's other largest moves are Ti by 0.41 Å and Ti by 0.32 Å.", "nearest_atoms_Å": ["O -0.13 -0.39 0.43", "N 0.13 0.39 -0.43", "Ti 2.08 -0.47 0.58", "Ti -2.39 -0.36 0.44"]}, "Bader_charges_and_volumes_in_r²SCAN": "N +0.55 e and 7.4 Å³; O -0.63 e and 10.6 Å³", "elastic_dipole_eV": {"r²SCAN": [23.4, 12.1, 16.4, -0.5, 1.9, -1.1], "HSE06": [18.4, 16.5, 17.2, -1.0, 3.5, -1.4], "PBEsol": [21.4, 11.8, 15.6, -0.4, 1.8, -1.0]}, "relaxation_volume_Å3": {"r²SCAN": 14.3, "HSE06": 13.8, "PBEsol": 14.1}, "relaxation_volume_with_the_Fermi_level_at_the_conduction_band_Å3": {"r²SCAN": 12.6, "HSE06": 13.2, "PBEsol": 10.5}}, "hop": {"largest_moves_between_its_ends": "N by (0.0, 1.6, 1.8) Å", "barrier_eV": {"r²SCAN": 1.62, "HSE06": 1.73, "PBEsol": 1.51}, "migration_dipole_eV": {"r²SCAN": [5.1, -6.2, 0.9, -0.5, 1.9, -1.1], "HSE06": [-1.0, -2.9, 0.7, -1.0, 3.5, -1.4], "PBEsol": [3.9, -5.7, 0.7, -0.4, 1.8, -1.0]}, "migration_volume_Å3": {"r²SCAN": 0.3, "HSE06": -0.2, "PBEsol": 0.2}, "slopes_of_the_barrier": {"meV_per_%_of_biaxial_strain": {"(0 0 1)": {"r²SCAN": 25, "HSE06": 49, "PBEsol": 29}}, "meV_per_%_of_strain_under_uniaxial_stress": {"[1 0 0]": {"r²SCAN": -57, "HSE06": 8, "PBEsol": -44}, "[0 1 0]": {"r²SCAN": 77, "HSE06": 31, "PBEsol": 68}}}, "classical_rates_with_an_assumed_prefactor_of_1e13_per_s": {"at_400_°C": {"log10_of_hops_per_s": {"r²SCAN": 0.9, "HSE06": 0.0, "PBEsol": 1.7}, "factor_at_1_GPa_of_pressure": {"r²SCAN": 0.96, "HSE06": 1.0, "PBEsol": 0.98}, "range_of_the_methods_in_decades": 1.7}}}, "agreement_of_the_methods": "Each of the defect's volumes and slopes has 3 methods. Of the 7 that aren't close to zero, they differ on the sign of 1 (the uniaxial slope for the barrier on [1 0 0]), and their range is a median 23% of the largest size.", "series_in_r²SCAN": {"hydrostatic_pressure": {"volume_change_%": [-1.5, 0.0, 1.5], "pressure_GPa": [2.9, 0.0, -2.78], "lowest_form": {"mean_distance_from_N_to_its_2_nearest_O_Å": [1.264, 1.264, 1.264]}, "saddle": {"mean_distance_from_N_to_its_1_nearest_O_Å": [1.192, 1.187, 1.184]}, "barrier_eV": [1.622, 1.617, 1.61]}, "biaxial_strain_on_(0 0 1)": {"strain_%": [-2.0, -1.0, 0.0, 1.0, 2.0], "stress_GPa": [-5.89, -2.97, 0.0, 3.04, 6.17], "volume_change_per_unit_strain": 0.54, "lowest_form": {"mean_distance_from_N_to_its_2_nearest_O_Å": [1.262, 1.263, 1.264, 1.265, 1.267]}, "saddle": {"mean_distance_from_N_to_its_1_nearest_O_Å": [1.287, 1.278, 1.187, 1.18, 1.176]}, "barrier_eV": [1.542, 1.588, 1.617, 1.643, 1.67]}, "uniaxial_stress_along_[1 0 0]_unless_another_is_named": {"strain_%": [-1.0, 0.0, 1.0], "stress_GPa": [-2.46, 0.0, 2.42], "volume_change_per_unit_strain": 0.22, "lowest_form": {"mean_distance_from_N_to_its_2_nearest_O_Å": [1.264, 1.264, 1.265]}, "saddle": {"direction": ["[0 1 0]", null, "[1 0 0]"], "mean_distance_from_N_to_its_1_nearest_O_Å": [1.177, 1.187, 1.171]}, "barrier_eV": [1.546, 1.617, 1.553]}}, "run_times": ["r²SCAN relaxation and search for lower states of the perfect supercell, in the DFT code (162 atoms): 199 s on 8 vCPUs (AMD EPYC).", "r²SCAN relaxation and search for lower states, in the DFT code (163 atoms): 694 s on 8 vCPUs (AMD EPYC).", "r²SCAN relaxations and searches for lower states under strain of the perfect supercell, in the DFT code, 4 runs (162 atoms): 384 to 749 s each on 8 vCPUs (AMD EPYC).", "r²SCAN relaxations and searches for lower states under strain, in the DFT code (163 atoms): 6,147 s on 8 vCPUs (AMD EPYC).", "r²SCAN saddle search and search for lower states, in the DFT code (163 atoms): 1,768 s on 8 vCPUs (AMD EPYC).", "r²SCAN saddle searches and searches for lower states under strain, in the DFT code (163 atoms): 7,486 s on 8 vCPUs (AMD EPYC).", "HSE06 relaxation and search for lower states of the perfect supercell, in the DFT code (162 atoms): 39 s on one H200.", "HSE06 relaxation and search for lower states, in the DFT code (163 atoms): 34 s on one H200.", "HSE06 saddle search and search for lower states, in the DFT code (163 atoms): 106 s on one H200.", "PBEsol relaxation and search for lower states of the perfect supercell, in the DFT code (162 atoms): 100 s on 8 vCPUs (AMD EPYC).", "PBEsol relaxation and search for lower states, in the DFT code (163 atoms): 192 s on 8 vCPUs (AMD EPYC).", "PBEsol saddle search and search for lower states, in the DFT code (163 atoms): 220 s on 8 vCPUs (AMD EPYC)."]}